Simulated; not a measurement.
{"material": "amorphous SiO₂/largely crystalline HfO₂ with an oxide layer of 75% Sc and 25% Y", "family": "dipole layers between amorphous silica and largely crystalline hafnia", "design": {"dopant": "Y", "codopant": "Sc", "share": 75}, "added_cations_1e14_per_cm2": {"Sc": 5.44, "Y": 1.81}, "method": "Learned potentials made this structure. NEP89 quenched the two films, and PET-MAD relaxed them, and then, with every mass set to 25 u, melted the middle of the stack at 5000 K, held it at 3200 K for 4.5 ps, cooled it to 1400 K in 9 ps and then to 100 K, and relaxed it. r²SCAN at 500 eV (PAW, Γ point, dipole correction) then relaxed it for up to 12 steps, towards 0.12 eV/Å. Atoms tagged 0 stayed where the potentials put them, and those tagged 2 moved as one body. The undoped stacks' and crystalline oxides' values were calculated beforehand in the DFT code, with the same PAW files. A threshold shift is the vacuum step of a blank, which is the same stack with a layer of HfO₂, less this stack's.", "check_against_measurements": "This method missed its check: for six elements, differences between mean shifts were 0.32 V off, where 0.25 was allowed and predicting no change gives 0.44. That supports a large change's direction, and not its size. The other quantities are unchecked. Measured with Sc alone, in other stacks: −0.05 V for a whole film of its oxide, with fixed charge taken out (Adachi et al., ECS Transactions 11(4), 157, 2007). Measured with Y alone, in other stacks: −0.14 V for 0.1 nm of its oxide, and −0.22 V for 0.7 nm (Zheng et al., IEEE Transactions on Electron Devices, 2022).", "limits": "There is no silicon channel, gate metal or fixed charge, and the layer was put at the interface by hand. The potentials have no explicit long-range electrostatics. PET-MAD's energies favour large dipoles more than r²SCAN's do, so it probably exaggerates differences between layers. The slab's free faces can set its gap. The melt's height is fixed by an assumed volume for each oxide, which the added thickness mostly repeats.", "note": "This is one small glass. Its step scatters from glass to glass by 0.6 to 1.2 V, depending on the layer, so only the mean of many is a prediction. A state's shares are as the DFT code divides it among the atoms, and another division would give other shares.", "zero_of_the_shifts": "The blank only adds HfO₂ to HfO₂, which should shift nothing, yet its vacuum step lies 0.26 ± 0.05 V from that of the stack with no layer, for an unknown cause. So the zero of these shifts is unsure by about that much, and those from the blank were mostly more negative than the measured ones. This layer's mean shift is negative from the blank and positive from the stack with no layer, so the calculation doesn't show which way it moves a threshold.", "threshold_shift_of_all_cells_V": {"mean": -0.136, "standard_error": 0.066, "cells": 128, "mean_from_the_stack_with_no_layer": 0.129}, "r2SCAN": {"vacuum_step_hafnia_less_silica_eV": -1.16, "slab_gap_eV": 4.496, "highest_filled_state_shares": {"O": 0.95, "Si": 0.0, "Hf": 0.05, "Sc": 0.0, "Y": 0.0}, "lowest_empty_state_shares": {"O": 0.27, "Si": 0.01, "Hf": 0.14, "Sc": 0.57, "Y": 0.01}, "threshold_shift_V": -0.389, "largest_force_left_eV_per_angstrom": 0.079, "dopants": {"Sc": {"effective_coordination_number": 5.35, "oxygen_bond_angstrom": 2.098, "share_of_its_oxygens_on_Si": 0.48, "share_of_its_oxygens_on_Hf": 0.63}, "Y": {"effective_coordination_number": 5.99, "oxygen_bond_angstrom": 2.333, "share_of_its_oxygens_on_Si": 0.46, "share_of_its_oxygens_on_Hf": 0.62}}, "Si_O_Si_bridges": 36, "oxygens_on_one_Si": 24, "O_O_bonds": 0}, "structure_from_the_learned_potentials": {"cell_angstrom": [10.5, 10.5, 29.0], "elements": "O O Si O O O O O O O Si O O O Si Si O O Si Si O O Si Si O O Si O Si Si O Si Si Si Si Si O Si Si O Si O Si O O O O O Si O O O O O O Si O O O O O O O Si O O Si O O O O O Hf O O Hf O O O O O Hf Hf Hf O Hf O O O O Hf O O O Hf O O Hf Hf O O O O O O O Hf O O O Hf Hf Hf O O O O O O O O Hf O O O Hf Hf Hf O Hf O Hf O O Hf O O O O Hf Hf Hf O O O O Sc Sc O O O Sc O O O Y Sc O O O Sc O Sc Y", "tags": "01011101001011010000100101111100011100000000010100001111011111011111100021121221221111222221221111221121121221112112212122112112122221121122122111111111111111111111", "positions_angstrom": [[8.918, 8.432, 8.623], [0.017, 8.614, 10.495], [9.775, 1.052, 7.389], [7.959, 10.091, 10.262], [8.344, 8.02, 11.572], [5.9, 0.711, 11.59], [4.837, 8.443, 8.221], [9.649, 7.603, 13.929], [6.283, 1.078, 8.837], [0.777, 1.049, 6.802], [2.122, 1.557, 18.784], [5.702, 6.305, 5.793], [10.328, 2.733, 10.858], [5.074, 6.643, 10.258], [7.134, 6.383, 6.665], [4.027, 9.399, 16.303], [3.78, 4.45, 5.538], [2.109, 9.531, 5.677], [1.842, 8.138, 6.519], [5.511, 2.351, 8.191], [5.73, 4.312, 15.249], [2.535, 3.349, 7.492], [4.111, 5.93, 6.188], [8.86, 3.32, 10.582], [6.579, 3.515, 7.968], [6.898, 0.935, 14.113], [0.519, 1.42, 10.187], [2.57, 6.802, 11.058], [8.57, 8.554, 13.115], [8.935, 8.78, 10.214], [4.159, 5.885, 7.812], [8.142, 3.76, 7.691], [2.794, 3.078, 9.061], [2.242, 4.637, 15.644], [2.164, 5.175, 11.317], [7.391, 4.105, 12.969], [8.94, 2.442, 7.09], [2.239, 0.499, 6.375], [9.228, 8.556, 7.032], [8.087, 7.658, 6.263], [5.133, 6.892, 8.656], [8.111, 5.044, 6.666], [3.501, 2.99, 6.227], [4.367, 2.756, 9.26], [4.866, 2.257, 6.717], [0.939, 0.405, 11.342], [2.849, 6.98, 5.87], [7.003, 5.609, 13.308], [3.508, 9.333, 8.55], [3.264, 0.193, 7.656], [6.653, 6.576, 8.207], [2.259, 8.384, 8.088], [4.532, 7.346, 12.883], [0.936, 5.04, 12.274], [2.478, 4.776, 17.259], [5.789, 1.468, 13.041], [0.204, 7.961, 6.575], [2.255, 4.343, 9.94], [7.783, 2.144, 10.705], [3.736, 4.945, 11.996], [3.249, 5.539, 14.69], [4.3, 1.694, 13.654], [8.663, 4.085, 9.202], [6.946, 0.82, 10.328], [3.286, 9.5, 10.14], [8.485, 4.354, 11.769], [4.163, 6.547, 11.578], [1.9, 1.829, 9.484], [6.109, 3.123, 12.711], [9.102, 10.183, 6.78], [2.8, 1.732, 5.444], [9.939, 0.973, 9.009], [10.377, 8.12, 23.129], [5.415, 7.903, 19.771], [8.684, 2.785, 19.105], [6.876, 2.872, 23.131], [1.534, 5.204, 19.909], [1.629, 4.165, 23.503], [3.376, 1.396, 21.742], [2.709, 9.677, 15.398], [10.375, 9.371, 21.545], [3.377, 2.87, 23.129], [4.958, 1.141, 18.09], [10.238, 9.19, 19.266], [4.805, 8.178, 15.557], [8.512, 6.657, 17.661], [8.627, 1.726, 23.556], [3.376, 6.647, 21.744], [6.878, 6.646, 21.743], [8.625, 9.415, 23.503], [8.627, 5.534, 22.03], [8.582, 0.03, 19.894], [10.378, 6.649, 21.74], [1.626, 1.724, 23.554], [9.049, 1.198, 14.519], [6.884, 10.457, 17.826], [3.563, 2.433, 19.134], [10.223, 4.111, 19.447], [3.377, 8.12, 23.13], [5.126, 1.724, 23.555], [1.805, 0.316, 19.804], [1.419, 8.076, 19.364], [10.376, 1.398, 21.743], [2.819, 3.185, 15.143], [0.989, 2.685, 18.814], [5.127, 6.974, 23.555], [3.343, 4.545, 19.255], [6.876, 9.37, 21.547], [10.376, 4.121, 21.549], [8.617, 2.276, 16.318], [6.831, 9.204, 19.508], [8.626, 1.103, 17.985], [6.878, 8.119, 23.13], [10.226, 5.432, 17.911], [8.287, 5.647, 15.675], [5.122, 4.165, 23.504], [8.623, 4.166, 23.505], [10.321, 0.129, 17.931], [6.877, 1.397, 21.743], [5.251, 0.2, 19.849], [8.629, 6.974, 23.556], [5.126, 0.284, 22.03], [8.478, 8.022, 19.245], [8.746, 10.251, 15.848], [3.376, 4.12, 21.545], [1.39, 6.658, 17.806], [7.346, 3.884, 16.242], [1.625, 0.285, 22.028], [6.211, 2.649, 17.872], [5.126, 5.535, 22.031], [5.126, 9.414, 23.504], [8.625, 0.286, 22.03], [6.876, 4.119, 21.547], [3.316, 6.6, 18.686], [3.521, 8.359, 19.604], [1.625, 9.415, 23.501], [2.725, 1.163, 17.294], [8.584, 5.293, 19.951], [3.377, 9.369, 21.546], [10.377, 2.87, 23.131], [1.694, 9.068, 11.331], [1.626, 5.535, 22.031], [1.625, 6.974, 23.555], [0.703, 4.8, 15.28], [5.142, 4.96, 19.896], [9.187, 10.065, 13.242], [6.854, 9.657, 15.713], [6.554, 6.741, 14.929], [7.182, 8.456, 13.999], [4.983, 0.233, 16.156], [1.814, 7.376, 16.01], [4.326, 3.874, 13.904], [3.832, 9.326, 17.897], [7.223, 7.856, 16.64], [10.209, 7.979, 17.38], [0.355, 9.036, 15.326], [3.118, 7.585, 14.38], [0.554, 0.928, 14.846], [1.758, 8.566, 13.24], [7.151, 5.125, 17.807], [6.954, 4.048, 19.478], [8.373, 3.396, 14.091], [2.498, 1.226, 15.22], [9.875, 5.398, 13.803]]}, "structure_after_r2SCAN": {"cell_angstrom": [10.5, 10.5, 29.0], "elements": "O O Si O O O O O O O Si O O O Si Si O O Si Si O O Si Si O O Si O Si Si O Si Si Si Si Si O Si Si O Si O Si O O O O O Si O O O O O O Si O O O O O O O Si O O Si O O O O O Hf O O Hf O O O O O Hf Hf Hf O Hf O O O O Hf O O O Hf O O Hf Hf O O O O O O O Hf O O O Hf Hf Hf O O O O O O O O Hf O O O Hf Hf Hf O Hf O Hf O O Hf O O O O Hf Hf Hf O O O O Sc Sc O O O Sc O O O Y Sc O O O Sc O Sc Y", "tags": "01011101001011010000100101111100011100000000010100001111011111011111100021121221221111222221221111221121121221112112212122112112122221121122122111111111111111111111", "positions_angstrom": [[8.918, 8.432, 8.623], [-0.038, 8.615, 10.494], [9.775, 1.052, 7.389], [7.915, 10.085, 10.224], [8.264, 8.011, 11.53], [5.824, 0.747, 11.523], [4.837, 8.443, 8.221], [9.554, 7.832, 13.886], [6.283, 1.078, 8.837], [0.777, 1.049, 6.802], [1.943, 1.604, 18.429], [5.702, 6.305, 5.793], [10.314, 2.742, 10.881], [5.084, 6.632, 10.246], [7.134, 6.383, 6.665], [3.907, 9.454, 16.106], [3.78, 4.45, 5.538], [2.109, 9.531, 5.677], [1.842, 8.138, 6.519], [5.511, 2.351, 8.191], [5.591, 4.523, 15.018], [2.535, 3.349, 7.492], [4.111, 5.93, 6.188], [8.848, 3.322, 10.578], [6.579, 3.515, 7.968], [6.758, 1.117, 14.03], [0.506, 1.434, 10.19], [2.546, 6.873, 10.906], [8.433, 8.684, 13.03], [8.889, 8.778, 10.202], [4.159, 5.885, 7.812], [8.142, 3.76, 7.691], [2.794, 3.078, 9.061], [2.009, 4.65, 15.403], [2.061, 5.272, 11.186], [7.249, 4.232, 12.817], [8.94, 2.442, 7.09], [2.239, 0.499, 6.375], [9.228, 8.556, 7.032], [8.087, 7.658, 6.263], [5.133, 6.892, 8.656], [8.111, 5.044, 6.666], [3.501, 2.99, 6.227], [4.367, 2.756, 9.26], [4.866, 2.257, 6.717], [0.922, 0.409, 11.332], [2.849, 6.98, 5.87], [6.929, 5.759, 13.118], [3.508, 9.333, 8.55], [3.264, 0.193, 7.656], [6.653, 6.576, 8.207], [2.259, 8.384, 8.088], [4.452, 7.357, 12.827], [0.788, 5.229, 12.089], [2.288, 4.795, 17.006], [5.677, 1.583, 12.919], [0.204, 7.961, 6.575], [2.205, 4.373, 9.858], [7.79, 2.13, 10.735], [3.616, 4.997, 11.892], [3.025, 5.57, 14.49], [4.164, 1.777, 13.472], [8.663, 4.085, 9.202], [6.931, 0.826, 10.322], [3.313, 9.538, 10.127], [8.428, 4.42, 11.682], [4.104, 6.583, 11.51], [1.896, 1.842, 9.499], [5.968, 3.242, 12.544], [9.102, 10.183, 6.78], [2.8, 1.732, 5.444], [9.939, 0.973, 9.009], [10.29, 8.223, 22.802], [5.352, 8.001, 19.483], [8.514, 2.854, 18.798], [6.79, 2.975, 22.805], [1.426, 5.23, 19.572], [1.543, 4.268, 23.176], [3.29, 1.5, 21.415], [2.597, 9.721, 15.2], [10.289, 9.474, 21.219], [3.29, 2.974, 22.802], [4.808, 1.248, 17.808], [10.185, 9.227, 19.024], [4.662, 8.186, 15.434], [8.373, 6.686, 17.577], [8.54, 1.829, 23.229], [3.29, 6.751, 21.417], [6.791, 6.75, 21.416], [8.539, 9.518, 23.177], [8.541, 5.638, 21.704], [8.56, 0.13, 19.559], [10.291, 6.752, 21.413], [1.539, 1.827, 23.227], [8.932, 1.331, 14.294], [6.827, 10.667, 17.562], [3.344, 2.507, 18.838], [10.09, 4.128, 19.131], [3.29, 8.224, 22.804], [5.04, 1.828, 23.228], [1.657, 0.399, 19.502], [1.343, 8.089, 19.171], [10.29, 1.501, 21.416], [2.629, 3.224, 14.902], [0.717, 2.634, 18.396], [5.041, 7.078, 23.229], [3.265, 4.61, 18.953], [6.789, 9.473, 21.22], [10.289, 4.225, 21.222], [8.532, 2.4, 16.106], [6.754, 9.304, 19.163], [8.667, 1.138, 17.674], [6.792, 8.223, 22.804], [10.083, 5.434, 17.619], [8.123, 5.794, 15.498], [5.036, 4.268, 23.177], [8.537, 4.27, 23.179], [10.338, 0.058, 17.554], [6.79, 1.501, 21.417], [5.183, 0.331, 19.55], [8.543, 7.077, 23.229], [5.04, 0.387, 21.704], [8.401, 8.109, 19.115], [8.649, 10.389, 15.653], [3.29, 4.224, 21.219], [1.253, 6.658, 17.619], [7.199, 3.965, 16.006], [1.539, 0.388, 21.701], [5.955, 2.82, 17.529], [5.04, 5.638, 21.704], [5.04, 9.518, 23.177], [8.539, 0.389, 21.704], [6.79, 4.223, 21.221], [3.241, 6.637, 18.383], [3.444, 8.363, 19.344], [1.538, 9.518, 23.175], [2.614, 1.222, 16.975], [8.472, 5.398, 19.601], [3.29, 9.472, 21.219], [10.29, 2.974, 22.805], [1.67, 9.069, 11.246], [1.539, 5.638, 21.704], [1.539, 7.078, 23.229], [0.482, 4.822, 15.021], [5.046, 5.045, 19.604], [8.907, 10.24, 13.002], [6.756, 9.75, 15.578], [6.396, 6.805, 14.821], [7.053, 8.532, 13.908], [4.881, 0.26, 15.927], [1.667, 7.436, 15.86], [4.166, 3.968, 13.742], [3.704, 9.43, 17.698], [7.077, 8.0, 16.628], [10.078, 7.974, 17.248], [0.237, 9.172, 15.36], [2.965, 7.614, 14.261], [0.43, 0.999, 14.601], [1.67, 8.572, 13.11], [6.967, 5.208, 17.554], [6.814, 4.084, 19.174], [8.188, 3.515, 13.959], [2.38, 1.261, 14.883], [9.686, 5.626, 13.604]]}, "run_times": ["melt and quench of 2 cells with the learned potential PET-MAD, 64 runs (164 atoms): 3,015 to 5,520 s each on 4 vCPUs (AMD EPYC, Intel Xeon).", "r²SCAN relaxation, 128 runs (164 atoms): 101 to 997 s each on 16 vCPUs (AMD EPYC, Intel Xeon).", "HSE06 single point, 4 runs (164 atoms): 421 to 898 s each on 16 vCPUs (AMD EPYC, Intel Xeon)."]}